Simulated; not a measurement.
{"formula": "YScNiRu", "space_group": "P4mm", "property": "Bader charges", "method": {"name": "r²SCAN, with Bader's analysis of the density", "program": "our DFT code", "known_error": "In our tests on over 100 crystals, our DFT code's and VASP's mean charges of an element differed by 0.01 e in the median, and by about 0.3 e at most, in perchlorates, where our DFT code's match a calculation with all the electrons."}, "notes": ["A Bader charge is not an oxidation state: in a salt it's usually smaller, and in an alloy it also counts how the atoms share the space.", "Our own script averages the atoms' charges, and gives any maximum of the density on a bond between two like atoms of a non-metal or metalloid to those atoms.", "Electrons between the atoms, as in an electride, count as an atom's unless the density has a maximum there."], "values": {"mean_charges_e": {"Y": 1.48, "Sc": 1.49, "Ni": -1.32, "Ru": -1.65}, "mean_basin_volumes_Å3": {"Y": 14.8, "Sc": 10.6, "Ni": 21.0, "Ru": 24.1}}, "structure": {"cell": {"a": 3.298, "c": 6.482}, "sites": [["Y", "1a", 0, 0, 0], ["Sc", "1a", 0, 0, 0.4972], ["Ni", "1b", 0.5, 0.5, 0.7287], ["Ru", "1b", 0.5, 0.5, 0.2711]], "relaxed_in": "r²SCAN", "starting_structure": "a calculated one from the Alexandria database"}, "ground_state": {"method": "r²SCAN", "program": "our DFT code", "energy_above_hull_meV_per_atom": 27, "magnetic_order": "none"}, "run_times": {"this_property": ["Our DFT code, r²SCAN single point with Bader charges (4 atoms, 2,800 k-points): 39 s on 4 vCPUs (AMD EPYC)."]}}